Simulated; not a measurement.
{"fragment": "SiBr3CH3", "formula": "SiCH3Br3", "face": "Mo₃Si(110)", "about": "Part of a network of reactions for the thermal atomic layer deposition of Mo3Si on itself. The slab was cut from the crystal at rev-vdW-DF2's lattice (a = 4.891 Å), and is 6.7 Å thick, with its lowest 44% of atoms held and Si outermost. In rev-vdW-DF2 it had the lowest surface energy of 15 endings of 5 low-index faces that aren't polar, each in its smallest cell, at chemical potentials midway between those of the film's equilibria with its two neighbouring solids. In rev-vdW-DF2's tests of this slab with Cl, CO and an adatom, a finer k-mesh than the energies' moved an energy of adsorption by up to 0.008 eV (0.5%), a wider cell (where the site was the same) by 0.005 eV (0.3%), and more held layers by 0.05 eV (3.1%), where the percentages are of those energies' mean size.", "method": "Plane-wave PAW DFT. rev-vdW-DF2 made the structures and vibrations, from starts that learned potentials proposed, and r²SCAN+rVV10, optB88-vdW and RPBE are single points on those structures. optB88-vdW is close kin to rev-vdW-DF2, so their agreement shows little, and RPBE has no dispersion, so it binds large fragments too weakly. A star marks what is adsorbed. Each fragment is alone in its cell on a clean face, where a film that grows is crowded and rough. Energies are electronic, with no zero-point energy unless they say so. The slab is Mo48Si24, with its lowest 32 atoms held, in a cell of 1.35 nm² by 25 Å, with a dipole correction. Its k-mesh is 2×2 shifted for structures and 3×3 shifted for energies, which are extrapolated from a Gaussian smearing of 0.2 eV. Each energy had a search for lower electronic states. rev-vdW-DF2's also tested for a magnet, and the other methods have spin only where it found one. Free molecules and solids were relaxed in rev-vdW-DF2 too, in cells and meshes of their own, and each method has one cutoff for them and the slab. Atoms count as bonded within 1.22 times the sum of their covalent radii plus 0.1 Å, and hollows of different stacking aren't told apart. Wavenumbers are with the slab held still, so by the reduced mass the stretch of a bond to one of its atoms is too low, by up to about half where that atom is much the lighter.", "search": "The learned potential PET-MAD relaxed 112 starts, which were made by bringing the free molecule down onto the face, so a form that lies behind a barrier isn't among them. It then tried 96 changes to the lowest. Another learned potential relaxed 144 more starts. DFT relaxed 5 of the proposed structures.", "known_errors": ["Against 9 binding energies of H, O and small molecules on Ru, Rh and Ir, derived from measurements, the mean absolute error was 0.33 eV (29% of the mean size) in rev-vdW-DF2, 0.49 (43%) in r²SCAN+rVV10, 0.33 (29%) in optB88-vdW and 0.29 (25%) in RPBE. In rev-vdW-DF2, all of them were too strong. RPBE's error is mostly that of NH₃ and two alkanes, which it binds too weakly or not at all. In rev-vdW-DF2, 7 differences between them of over 0.2 eV (0.61 on average) were 25% off, and 100% had the right sign. So rev-vdW-DF2 missed our pass mark (0.2 eV and 25%, with differences under 50% off and 85% right in sign). Trends between faces are barely tested. No measured case had a halogen, a precursor or a large ligand, or was on Mo or a compound.", "A random 75 early fragments were searched again, about three times as hard and from another seed. In rev-vdW-DF2 that found a state over 0.1 eV lower (3% of a mean formation energy) in 6 of them, by at most 0.8 eV. The larger ones among them had had about 50 to 65 starts on PET-MAD, where later ones have 112."], "adsorption_energy_eV": {"reaction": "SiBr3CH3(g) → SiBr3CH3*", "rev-vdW-DF2": -0.65, "r²SCAN+rVV10": -0.69, "optB88-vdW": -0.72, "RPBE": 0.37, "range": "1.09 eV, 179% of their mean size (0.07 eV without RPBE)", "signs": "differ, but only by RPBE's"}, "formation_energy_eV": {"reaction": "CH4(g) + SiH4(g) + 3 HBr(g) → SiBr3CH3* + 4 H2(g)", "rev-vdW-DF2": -2.9, "r²SCAN+rVV10": -3.04, "optB88-vdW": -3.04, "RPBE": -1.5, "range": "1.54 eV, 59% of their mean size (0.14 eV without RPBE)", "signs": "agree"}, "desorption": {"about": "Whole, by detailed balance with an ideal gas, assuming that every collision sticks with no barrier, on 15 sites a nm². It may react sooner. The adsorbate's atoms vibrate harmonically on a rigid slab, with imaginary modes and those under 50 cm⁻¹ raised to that, which understates the entropy of what is loosely bound.", "°C": [200, 300, 400], "rev-vdW-DF2_zero_point_change_on_adsorbing_eV": 0.01, "free_energy_of_adsorption_at_10_Pa_eV": {"rev-vdW-DF2": [0.64, 0.89, 1.15], "r²SCAN+rVV10": [0.6, 0.86, 1.11], "optB88-vdW": [0.57, 0.82, 1.08]}, "log10_rate_constant_per_s": {"rev-vdW-DF2": [10.5, 11.5, 12.2], "r²SCAN+rVV10": [10.1, 11.2, 11.9], "optB88-vdW": [9.7, 10.9, 11.7], "range": [0.8, 0.6, 0.5]}, "unbound_at_this_structure_or_too_weakly_bound_for_a_rate_in": ["RPBE"]}, "in_rev-vdW-DF2": {"bonded": "Br to 1 Mo (×2)", "bonds_to_the_slab_Å": {"Br6–Mo(s)": [3.05], "Br8–Mo(s)": [2.97]}, "own_bonds_Å": {"C1–H2": 1.1, "C1–H3": 1.1, "C1–H4": 1.1, "C1–Si5": 1.85, "Si5–Br6": 2.26, "Si5–Br7": 2.22, "Si5–Br8": 2.27}, "bader_charge_e": 0.0, "bader_charges_e": {"C1": -0.76, "H2": 0.05, "H3": 0.05, "H4": 0.05, "Si5": 2.5, "Br6": -0.63, "Br7": -0.64, "Br8": -0.63}, "work_function_eV": {"clean": 4.7, "with_it": 4.12}, "d_band_centre_of_the_bonded_atoms_when_clean_eV": -0.28, "largest_move_of_a_slab_atom_Å": 0.08, "wavenumbers_cm-1": "18 24 36 40 48 58 103 113 136 138 160 180 283 398 432 715 779 781 1233 1382 1387 2934 3015 3034", "poses_and_their_eV_above_it_on_the_structures_mesh": [["Br to 1 Mo (×2)", 0.0], ["Br to 1 Mo", 0.06]], "structure_Å": "C1 0.00 0.00 3.61; H2 0.17 -0.41 2.60; H3 -0.83 -0.55 4.08; H4 0.91 -0.12 4.21; Si5 -0.42 1.80 3.51; Br6 1.22 2.96 2.49; Br7 -0.65 2.66 5.55; Br8 -2.39 2.17 2.44; Mo(s) 0.99 2.53 -0.52; Mo(s) -2.12 2.37 -0.51"}, "run_times": ["a search for a fragment's poses with the learned potential PET-MAD (80 atoms): 612 s on 16 vCPUs (AMD EPYC).", "relaxations with a learned potential, and not DFT (80 atoms): 24 s on one shared H100.", "rev-vdW-DF2 relaxation of a slab, 7 runs (72 to 80 atoms): 31 to 269 s each on 16 vCPUs (AMD EPYC, Intel Xeon).", "rev-vdW-DF2 single point on a slab, with a search for lower electronic states, 3 runs (72 to 80 atoms): 15 to 486 s each on 16 vCPUs (AMD EPYC).", "r²SCAN+rVV10 single point on a slab, with a search for lower electronic states, 2 runs (72 to 80 atoms): 108 to 209 s each on 16 vCPUs (AMD EPYC).", "optB88-vdW single point on a slab, with a search for lower electronic states, 2 runs (72 to 80 atoms): 43 to 102 s each on 16 vCPUs (AMD EPYC).", "RPBE single point on a slab, with a search for lower electronic states, 2 runs (72 to 80 atoms): 35 to 60 s each on 16 vCPUs (AMD EPYC).", "rev-vdW-DF2 force constants of an adsorbate by finite differences in the DFT code, 2 runs (80 atoms): 457 to 647 s each on 16 vCPUs (AMD EPYC)."]}